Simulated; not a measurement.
{"material": "GaN with Gd on 8.33% of the cation sites, stress-free", "wanted": "its permittivity, stiffness and piezoelectric constants", "series": ["GaN with 4 X on cation sites, in a cell of 48 formula units, stress-free: the element X changes", "Wurtzites with 4 Gd on cation sites, in a cell of 48 formula units, stress-free: the host changes", "GaN with n Gd on cation sites, in a cell of 48 formula units, stress-free: the number n changes"], "method": "Plane-wave PAW DFT in our DFT code, at 0 K, in a neutral periodic cell of 48 formula units, Ga44Gd4N48, with a smooth cutoff centred at 570 eV (510 in HSE06). Structures were searched with the learned potential PET-MAD, and relaxed on the forces of r²SCAN+rVV10. The cations are in one fixed quasi-random arrangement. The cell's a and c are relaxed, and it keeps its hexagonal shape. The 4f shell of Gd is held in the core. Values in r²SCAN, PBEsol, LDA and HSE06 are each relaxed again in that functional, on its own lattice. Gaps are between the last filled and the first empty level on four k-points that include Γ, after a search for lower electronic states. Optical permittivities and Born charges are by perturbation theory, on k-points that our DFT code refines. The ions' harmonic response, the stiffness and the Berry phases are by finite differences on a shifted 2×2×2 k-mesh, and in HSE06 on those four points.", "definitions": "Permittivities are relative and at fixed strain, stiffnesses are at fixed field, and piezoelectric constants are the proper ones. All are those of one domain, with no part from moving walls, hopping defects or a change of phase. Axis 3 is c, from a cation to the anion that it bonds along c, and the tensors are averaged about it. d33f = e33/C33 and e31f = e31 − e33·C13/C33 are a clamped film's, kt² = e33²/(e33² + ε₀·ε33·C33), and the sound speed is the longitudinal one at open circuit. The effective polar frequency is that at which one vibration with all the Born charges' strength would give the ions' part of the permittivity. The shifts are means along axis 3, for a field or a strain along it, and linearity is tested only there. Coordinations are Hoppe's effective ones.", "known_errors": ["Mean errors of r²SCAN+rVV10 against measurements at room temperature, with marks that were set beforehand: undoped wurtzites' stiffness, 5% on 15 values (mark 10%); undoped wurtzites' piezoelectric constants, 17% on 6 values (mark 20%); undoped wurtzites' static permittivity, 8% on 5 values (mark 15%); d33 in wurtzite alloys other than AlScN, 57% on 4 values (mark 30%), which misses; their gain in d33, 37% on 6 changes with doping (mark 50%); wurtzites' optical permittivity, 12% on 11 values (mark 10%) and 37% on 5 changes with doping (mark 50%), which misses.", "For GaN alone, the sizes were off by these amounts: static permittivity +0 to +1% (2 values); stiffness −2 to +5% (5 values); optical permittivity +1% (1 value).", "Most alloys' measured values are films' or resonators', and laboratories differ by up to about half, so that error may not all be the method's. Strained films, GaN's piezoelectric constants and hosts other than AlN, GaN and ZnO weren't checked against measurements.", "Against denser k-meshes, in three alloys, the semilocal permittivities, stiffnesses and e33 moved by 0.2% at most, and the shears' e by under 2%.", "In 8 polar cells VASP, along our DFT code's patterns of shifts, differed on average by 12.6% in the ions' part of ε33, 1.2% in e33 and 0.3% in C33.", "In 12 nitride alloys, the standard deviation between two or three quasi-random arrangements was 0 to 8% in e33, 1 to 12% in d33f and 0 to 5% in ε33."], "phases": {"wurtzite": {"static_permittivity_33": {"r²SCAN+rVV10": 11.61, "r²SCAN": 11.71, "PBEsol": 12.31, "LDA": 11.83, "HSE06": 11.33}, "static_permittivity_11": {"r²SCAN+rVV10": 10.22, "r²SCAN": 10.29, "PBEsol": 10.8, "LDA": 10.41, "HSE06": 9.89}, "optical_permittivity_33": {"r²SCAN+rVV10": 5.79, "r²SCAN": 5.78, "PBEsol": 6.32, "LDA": 6.12, "HSE06": 5.43}, "optical_permittivity_11": {"r²SCAN+rVV10": 5.65, "r²SCAN": 5.64, "PBEsol": 6.15, "LDA": 5.97, "HSE06": 5.3}, "e33_C_per_m2": {"r²SCAN+rVV10": 1.04, "r²SCAN": 0.98, "PBEsol": 1.02, "LDA": 1.09, "HSE06": 1.02}, "e31_C_per_m2": {"r²SCAN+rVV10": -0.5, "r²SCAN": -0.46, "PBEsol": -0.48, "LDA": -0.52, "HSE06": -0.47}, "e15_C_per_m2": {"r²SCAN+rVV10": -0.32, "r²SCAN": -0.29, "PBEsol": -0.3, "LDA": -0.33, "HSE06": -0.29}, "d33_pm_per_V": {"r²SCAN+rVV10": 4.5, "r²SCAN": 4.2, "PBEsol": 4.7, "LDA": 4.8, "HSE06": 4.4}, "d31_pm_per_V": {"r²SCAN+rVV10": -2.2, "r²SCAN": -2.0, "PBEsol": -2.3, "LDA": -2.3, "HSE06": -2.1}, "d15_pm_per_V": {"r²SCAN+rVV10": -3.7, "r²SCAN": -3.4, "PBEsol": -3.7, "LDA": -3.9, "HSE06": -3.3}, "d33f_pm_per_V": {"r²SCAN+rVV10": 3.11, "r²SCAN": 2.94, "PBEsol": 3.24, "LDA": 3.24, "HSE06": 3.06}, "e31f_C_per_m2": {"r²SCAN+rVV10": -0.83, "r²SCAN": -0.77, "PBEsol": -0.82, "LDA": -0.89, "HSE06": -0.8}, "thickness_coupling_kt2_percent": {"r²SCAN+rVV10": 3.1, "r²SCAN": 2.7, "PBEsol": 3.0, "LDA": 3.3, "HSE06": 3.0}, "C33_GPa": {"r²SCAN+rVV10": 336, "r²SCAN": 332, "PBEsol": 316, "LDA": 338, "HSE06": 334}, "C11_GPa": {"r²SCAN+rVV10": 319, "r²SCAN": 316, "PBEsol": 302, "LDA": 321, "HSE06": 322}, "C12_GPa": {"r²SCAN+rVV10": 135, "r²SCAN": 131, "PBEsol": 127, "LDA": 137, "HSE06": 132}, "C13_GPa": {"r²SCAN+rVV10": 109, "r²SCAN": 105, "PBEsol": 103, "LDA": 112, "HSE06": 106}, "C44_GPa": {"r²SCAN+rVV10": 85, "r²SCAN": 86, "PBEsol": 80, "LDA": 84, "HSE06": 89}, "sound_speed_along_c_km_per_s": {"r²SCAN+rVV10": 7.36, "r²SCAN": 7.33, "PBEsol": 7.15, "LDA": 7.3, "HSE06": 7.37}, "gap_eV": {"r²SCAN+rVV10": 2.29, "r²SCAN": 2.29, "PBEsol": 1.83, "LDA": 2.04, "HSE06": 3.13}, "lattice_constants_A": {"r²SCAN+rVV10": [3.235, 5.22], "r²SCAN": [3.242, 5.232], "PBEsol": [3.239, 5.228], "LDA": [3.209, 5.181], "HSE06": [3.244, 5.224]}, "what_explains_them_in_r²SCAN+rVV10": {"c_over_a": 1.614, "mean_u": 0.3792, "least_and_most_buckling_of_a_column_A": [0.48, 0.69], "volume_per_cation_site_A3": 23.65, "density_g_per_cm3": 6.39, "by_element": {"Ga": {"coordination": 4.0, "bond_A": 1.953, "bader_charge_e": 1.65, "born_charge_11_33_e": [2.66, 2.78], "shift_against_N_pm_per_MV_per_cm": 0.25, "shift_against_N_pm_per_percent_of_strain": 0.77}, "Gd": {"coordination": 4.0, "bond_A": 2.229, "bader_charge_e": 1.9, "born_charge_11_33_e": [3.18, 3.47], "shift_against_N_pm_per_MV_per_cm": 0.45, "shift_against_N_pm_per_percent_of_strain": 3.19}, "N": {"coordination": 3.8, "bond_A": 1.961, "bader_charge_e": -1.67, "born_charge_11_33_e": [-2.71, -2.84]}}, "largest_shear_stress_that_the_held_shape_leaves_GPa": 0.4, "effective_polar_frequency_11_33_per_cm": [532, 495], "ions'_part_of_the_permittivity_33": {"linear": 5.82, "between fields of ±1 MV/cm": 5.82}, "with_the_ions_clamped": {"e33_C_per_m2": -0.88, "C33_GPa": 423}, "ions'_part_of_e33_C_per_m2": {"linear": 1.93, "between strains of ±0.5%": 1.93}}}}, "changes": {"from": "GaN, stress-free", "the wurtzite phase's static permittivity along c": {"r²SCAN+rVV10": 1.07, "r²SCAN": 1.08, "PBEsol": 1.12, "LDA": 1.13, "HSE06": 1.05, "methods_agree_on_the_sign": "yes"}, "the wurtzite phase's e33, in C/m²": {"r²SCAN+rVV10": 0.25, "r²SCAN": 0.25, "PBEsol": 0.27, "LDA": 0.28, "HSE06": 0.25, "methods_agree_on_the_sign": "yes"}, "the wurtzite phase's d33 with its plane clamped, in pm/V": {"r²SCAN+rVV10": 1.15, "r²SCAN": 1.12, "PBEsol": 1.28, "LDA": 1.26, "HSE06": 1.14, "methods_agree_on_the_sign": "yes"}, "the wurtzite phase's thickness coupling kt², in %": {"r²SCAN+rVV10": 1.5, "r²SCAN": 1.3, "PBEsol": 1.5, "LDA": 1.6, "HSE06": 1.4, "methods_agree_on_the_sign": "yes"}, "the wurtzite phase's C33, in GPa": {"r²SCAN+rVV10": -68, "r²SCAN": -67, "PBEsol": -66, "LDA": -71, "HSE06": -67, "methods_agree_on_the_sign": "yes"}}, "r²SCAN+rVV10_structure_of_the_wurtzite_phase": {"cell_A": [[9.705, 0.0, 0.0], [0.0, 11.206, 0.0], [0.0, 0.0, 10.44]], "fractional_positions": {"Ga": "0.9989 0.0024 0.0002; 0.1648 0.2506 0.9986; 0.0017 0.1670 0.2508; 0.1572 0.4148 0.2463; 0.9936 0.9996 0.5006; 0.1595 0.2518 0.5005; 0.9996 0.1673 0.7495; 0.1627 0.4185 0.7541; 0.9979 0.5008 0.9999; 0.1640 0.7495 0.0002; 0.0028 0.6675 0.2505; 0.1591 0.9156 0.2455; 0.9927 0.4981 0.5014; 0.1578 0.7542 0.5006; 0.0007 0.6651 0.7497; 0.1618 0.9158 0.7568; 0.3319 0.0003 0.0027; 0.5004 0.2466 0.0057; 0.3291 0.1726 0.2468; 0.5072 0.4072 0.2493; 0.5073 0.2441 0.4950; 0.3303 0.1600 0.7541; 0.3307 0.5020 0.0107; 0.4954 0.7529 0.9942; 0.3283 0.6795 0.2479; 0.5017 0.9209 0.2445; 0.5064 0.7540 0.5071; 0.3271 0.6708 0.7525; 0.5010 0.9171 0.7555; 0.6688 0.0006 0.9994; 0.8340 0.2489 0.0000; 0.6705 0.1635 0.2497; 0.8368 0.4098 0.2510; 0.6754 0.9970 0.4994; 0.8337 0.2485 0.4997; 0.6690 0.1584 0.7486; 0.8394 0.4154 0.7516; 0.6692 0.4957 0.0021; 0.8393 0.7537 0.9967; 0.8393 0.9213 0.2497; 0.6785 0.4987 0.5045; 0.8357 0.7505 0.5058; 0.6723 0.6701 0.7524; 0.8365 0.9174 0.7508", "Gd": "0.3340 0.9995 0.4929; 0.5003 0.4104 0.7499; 0.3292 0.5040 0.4783; 0.6661 0.6698 0.2462", "N": "0.0006 0.0054 0.1863; 0.1637 0.2516 0.1846; 0.9981 0.1636 0.4396; 0.1381 0.4073 0.4296; 0.0004 0.0019 0.6895; 0.1674 0.2507 0.6907; 0.9998 0.1673 0.9370; 0.1660 0.4179 0.9436; 0.9959 0.5020 0.1868; 0.1626 0.7504 0.1860; 0.9976 0.6630 0.4400; 0.1414 0.9105 0.4297; 0.0002 0.4992 0.6896; 0.1623 0.7534 0.6895; 0.0006 0.6654 0.9366; 0.1643 0.9165 0.9445; 0.3295 0.0035 0.1956; 0.5016 0.2427 0.1910; 0.3304 0.1912 0.4303; 0.5261 0.4070 0.4393; 0.3293 0.9940 0.7078; 0.4992 0.2212 0.6792; 0.3326 0.1675 0.9424; 0.4961 0.4159 0.9630; 0.3332 0.5023 0.2054; 0.4796 0.7634 0.1761; 0.3333 0.6993 0.4333; 0.5265 0.9087 0.4289; 0.3148 0.5102 0.6923; 0.4996 0.7503 0.6960; 0.3302 0.6664 0.9407; 0.5009 0.9201 0.9416; 0.6705 0.9996 0.1860; 0.8362 0.2460 0.1882; 0.6725 0.1608 0.4369; 0.8345 0.4129 0.4384; 0.6695 0.9940 0.6885; 0.8321 0.2489 0.6886; 0.6668 0.1671 0.9378; 0.8346 0.4144 0.9386; 0.6714 0.4799 0.1852; 0.8553 0.7625 0.1810; 0.6691 0.6649 0.4600; 0.8353 0.9135 0.4383; 0.6877 0.5086 0.6897; 0.8380 0.7530 0.6933; 0.6677 0.6669 0.9455; 0.8344 0.9192 0.9373"}}, "run_times": ["one phase's search with PET-MAD, and its r²SCAN+rVV10 relaxations in our DFT code (96 atoms): 164 s on 4 vCPUs (AMD EPYC).", "one phase's search with PET-MAD, and its r²SCAN+rVV10 relaxations in our DFT code (96 atoms): 156 s on 8 vCPUs (AMD EPYC).", "r²SCAN+rVV10 relaxations and responses to fields and strains, for 1 phase, in our DFT code (96 atoms): 114 s on one H200.", "the phases relaxed again in r²SCAN, in our DFT code, with steps from PET-MAD (96 atoms): 75 s on 4 vCPUs (AMD EPYC).", "r²SCAN relaxations and responses to fields and strains, for 1 phase, in our DFT code (96 atoms): 81 s on one H200.", "the phases relaxed again in PBEsol, in our DFT code, with steps from PET-MAD (96 atoms): 65 s on 4 vCPUs (AMD EPYC).", "PBEsol relaxations and responses to fields and strains, for 1 phase, in our DFT code (96 atoms): 74 s on one H200.", "the phases relaxed again in LDA, in our DFT code, with steps from PET-MAD (96 atoms): 53 s on 4 vCPUs (AMD EPYC).", "LDA relaxations and responses to fields and strains, for 1 phase, in our DFT code (96 atoms): 60 s on one H200.", "HSE06 relaxations and responses to fields and strains, for 1 phase, in our DFT code (96 atoms): 225 s on one H200."]}